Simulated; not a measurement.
{"formula": "UTa3O10", "space_group": "Fddd", "property": "relaxed structure and formation energy", "method": {"name": "r²SCAN+U (U = 1 eV on uranium)", "program": "dft", "known_error": "On oxides and halides of Ce and uranium in our tests, it missed measured formation enthalpies by 0.04 eV per atom on average."}, "notes": ["A learned potential took the relaxation's first steps, and DFT finished it. No distortion of lower symmetry was looked for, except any that an order of spins or orbitals brings, so the crystal may be unstable against one.", "The values with spin–orbit coupling rest on a further run, with no atom moved and the spins started along c. All the others leave it out.", "The hull is built from a list of measured and predicted phases of these elements, in the same method. Most of those were relaxed by a learned potential and then loosely by DFT, which in a few left the potential's cell as it was.", "The energies of the metals with a U, and of O₂, F₂ and Cl₂, each have a shift that is fitted to measured formation enthalpies.", "A label such as Ta1 counts that element's sites, in the structure's order.", "Our list of phases has no other structure of this formula, so none was compared.", "The moments on uranium are the spins alone, without the orbital moment, which opposes the spin and is usually as large or larger. The real moments on uranium, and their order, may be quite different, or they may vanish.", "Uranium has no stable isotope, so this crystal is radioactive.", "The formation energy isn't corrected for spin–orbit coupling.", "In our tests on UO₂, CeO₂ and CeF₃, the gap in r²SCAN+U was about 1 to 3 eV too narrow (against the measured gaps in Chen and Kaltsoyannis, J. Phys. Chem. C 126, 11426, 2022; Lukens et al., Chemical Science, 2023; and Itoh et al., Journal of Luminescence, 2009).", "With spin–orbit coupling a gap in r²SCAN+U is usually too narrow, so it needn't be nearer the real one than the gap without.", "r²SCAN+U can choose the wrong magnetic order, or give one to a crystal that really has none."], "caution": "Some of these results are doubtful; see the notes after them.", "values": {"formation_energy_eV_per_atom": -3.291, "energy_above_hull_meV_per_atom": 0, "band_gap_eV": 1.93, "gap_is_direct": false, "least_direct_gap_eV": 1.95, "density_g_per_cm3": 8.25, "volume_Å3_per_atom": 13.52, "magnetic_order": "ferromagnetic", "kind_of_order_is_decided_in_this_method": false, "net_moment_μB_per_formula_unit": 1.0, "band_gap_with_spin_orbit_eV": 1.65, "dimensions_of_bonding": 3, "is_polar": false, "nearest_neighbours_Å": {"Ta–O": 1.85, "U–O": 1.88}, "neighbours": {"U": "8 O (2 at 1.88, 4 at 2.60 and 2 at 2.62 Å, the nearest two 180° apart) [distorted UO₈ hexagonal bipyramid]", "Ta1": "6 O (2 at 1.96 and 4 at 1.97 Å) [TaO₆ octahedron, angles 83 to 97°]", "Ta2": "6 O (1 at 1.85, 4 at 1.96 and 1 at 2.21 Å) [TaO₆ octahedron, uneven bonds, angles 83 to 96°]", "O1 and O4": "2 Ta at 1.96 to 1.97 Å (142 to 144° apart) and 1 U at 2.60 to 2.62 Å", "O2": "1 U at 1.88 Å and 1 Ta at 2.21 Å", "O3": "2 Ta at 1.85 and 1.96 Å (180° apart)"}, "shortest_distances_of_other_pairs_Å": {"U–Ta": 3.72, "Ta–Ta": 3.72}, "lowest_mixture_of_other_formulas": [{"formula": "Ta2O5", "space_group": "C2/c", "share_of_atoms": 0.5, "formation_energy_eV_per_atom": -3.196, "structure_is_by_analogy": true}, {"formula": "UTaO5", "space_group": "C2/c", "share_of_atoms": 0.5, "formation_energy_eV_per_atom": -3.363, "structure_is_from": "Alexandria"}], "energy_above_that_mixture_meV_per_atom": -11}, "structure": {"origin_choice": 2, "cell": {"a": 7.437, "b": 12.886, "c": 15.805}, "sites": [["U", "8a", 0.125, 0.125, 0.125], ["Ta", "8b", 0.125, 0.125, 0.625], ["Ta", "16g", 0.125, 0.125, 0.384], ["O", "16f", 0.125, 0.3285, 0.125], ["O", "16g", 0.125, 0.125, 0.006], ["O", "16g", 0.125, 0.125, 0.501], ["O", "32h", 0.0732, 0.2737, 0.8773]], "relaxed_in": "r²SCAN+U (U = 1 eV on uranium)", "before_relaxation": {"source": "a calculated one from the Open Quantum Materials Database", "space_group": "Fddd", "origin_choice": 2, "cell": {"a": 7.438, "b": 12.87, "c": 15.805}, "sites": [["U", "8a", 0.125, 0.125, 0.125], ["Ta", "8b", 0.125, 0.125, 0.625], ["Ta", "16g", 0.125, 0.125, 0.383], ["O", "16f", 0.125, 0.3274, 0.125], ["O", "16g", 0.125, 0.125, 0.0043], ["O", "16g", 0.125, 0.125, 0.5009], ["O", "32h", 0.0748, 0.2744, 0.8774]]}}, "notes_on_the_results": {"notes": ["The lowest orders that were compared lie within 1 meV per magnetic atom of each other, so in this method the crystal would order only below about 10 K, if at all, unless other pairs of spins couple more strongly.", "Through its 8 O, U shares edges with 6 Ta, and corners with 2 Ta. Through its 6 O, Ta1 shares edges with 2 U, and corners with 6 Ta (Ta–O–Ta 142 to 180°). Through its 6 O, Ta2 shares edges with 2 U, and corners with 1 U and 5 Ta (Ta–O–Ta 142 to 180°).", "The formation energy is relative to uranium's fitted energy, bcc Ta and O₂'s fitted energy.", "The relaxed crystal is itself among the listed phases, one from OQMD.", "The magnetic order is undecided, since the lowest states are too close to rank with confidence.", "Occupations of the f shells' natural orbitals, out of 1 for each spin, with U = 1 eV on uranium: U, majority 0.99, 0.44, 0.19, 0.18, 0.08, 0.02, 0.01 and minority 0.38, 0.17 × 2, 0.07, 0.02, 0.01 × 2. These 5f orbitals are found without spin–orbit coupling, which would mix them, so the real states are combinations of them.", "The electrons with a U may settle in several states, and this is the lowest that a search found in this cell.", "The band gap is indirect, from Γ to the zone-boundary point k = (0.5, 0.5, 0.5). Both edges of the gap belong to the majority spin. The least direct gap within one spin lies at a point near k = (0.53, 0, 0). Here k is in the reciprocal axes of the conventional cell."]}, "run_times": {"relaxation_and_ground_state": ["The learned potential PET-OMat, first guess at the structure, which DFT may not use (28 atoms): 13 s on 4 vCPUs (AMD EPYC).", "r²SCAN+U single point, 8 runs (28 atoms): from 18 s (3×3×3 k-mesh, light settings) to 79 s (3×3×3 k-mesh, spin-polarised) on 4 vCPUs (Intel Xeon), summing to 7.1 min.", "r²SCAN+U single point, 6 runs (spin-polarised): from 38 s (56 atoms, 16 k-points, light settings) to 1.9 min (28 atoms, 5×5×5 k-mesh) on 16 vCPUs, summing to 5.9 min.", "r²SCAN+U search for the lowest filling of the orbitals, 2 runs (28 atoms, 2×2×2 k-mesh, spin-polarised, light settings): 20 s to 2.6 min each on 4 vCPUs (Intel Xeon).", "r²SCAN+U relaxation (28 atoms, 3×3×3 k-mesh, spin-polarised, 7 steps): 84 s on 16 vCPUs (Intel Xeon).", "r²SCAN+U single point with band energies, 3 runs (28 atoms, spin-polarised): from 30 s (3×3×3 k-mesh, bands at 17 k-points) to 1.7 min (5×5×5 k-mesh, bands at 47 k-points) on 16 vCPUs (Intel Xeon), summing to 3.3 min.", "r²SCAN+U+SOC single point with band energies, 2 runs (28 atoms, 3×3×3 k-mesh): 2.4 min (bands at 17 k-points) and 16 min (with a search for the band edges over many further k-points) on 16 vCPUs.", "Together these used 8.5 vCPU-hours."]}}